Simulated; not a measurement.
{"formula": "Ag2NiPdF6", "space_group": "P-1", "property": "orbital make-up of the electronic states", "method": {"name": "r²SCAN+U (U = 2.4 eV on Ni), with Löwdin's projections of the states", "program": "our DFT code", "known_error": "In our tests on eleven compounds of Cr to Ni, VASP's U, which acts on other orbitals than our DFT code's, gave the d states 1 to 9 points more of the valence edge, in one made the lowest empty state another band's, and moved the d states' centre up by up to 0.4 eV and the anion's p down by up to 0.6 in the five where those were compared, while another choice of orbitals often changes a share by 10 to 60% of itself."}, "notes": ["Our DFT code projects the states on free atoms' orbitals, made orthogonal by Löwdin's method, and our own script averages over energy, so counts and shares are approximate.", "A shell's centre is the mean energy of the middle 80% of its filled states, over all its element's atoms, and its marks are the means around their 10% and 90% points. Its count includes its share of the bonds, so a formally empty shell has one too.", "What a shell has below the lowest energy that is counted, as in the 2s bands of N, O and F, is left out, so its count can be short.", "Energies are from the valence-band top, and states are counted down to −12 eV. A shell may have gaps between its marks, so its centre is a mean and needn't be a level. Weight in a distant band can pull a mark far out, and the centre too.", "The U lowers the filled states of the shell that it acts on and raises the empty ones, so these figures depend on its size.", "The shares of the highest filled and the lowest empty state are means over any states that are degenerate with them. Those within 0.3 eV can differ, since a flatter band nearby can outweigh that state.", "The rest of the states lies in shells that aren't named, such as most elements' outer s, or in no orbital, as between the atoms. Most metals' empty p shells aren't projected on, so their neighbours' counts and shares take in part of that weight.", "The remaining notes are on the crystal's structure and ground state.", "In our tests on five chlorides and bromides, the gap in r²SCAN with a U was up to 1.5 eV too narrow. We have tested no fluoride, whose gap may be several eV too narrow.", "r²SCAN+U can choose the wrong magnetic order, or give one to a crystal that really has none."], "caution": "The crystal's structure or ground state is in some doubt; see the notes after the results.", "values": {"filled_shells": {"Ag 4d": {"electrons_per_atom": 9.9, "centre_eV": -1.2, "lower_mark_eV": -2.8, "upper_mark_eV": -0.5}, "Ni 3d": {"electrons_per_atom": 8.1, "centre_eV": -3.02, "lower_mark_eV": -6.1, "upper_mark_eV": -1.6}, "Pd 4d": {"electrons_per_atom": 8.4, "centre_eV": -1.93, "lower_mark_eV": -6.1, "upper_mark_eV": -0.6}, "F 2p": {"electrons_per_atom": 5.7, "centre_eV": -4.55, "lower_mark_eV": -6.4, "upper_mark_eV": -1.8}}, "shares_within_0.3_eV_of_the_valence_band_top_percent": {"Ag 4d": 66, "F 2p": 20, "Pd 4d": 10, "Ni 3d": 2, "the rest": 2}, "shares_within_0.3_eV_of_the_conduction_band_bottom_percent": {"Pd 4d": 60, "F 2p": 30, "Ni 3d": 3, "Ag 4d": 1, "the rest": 6}, "shares_of_the_highest_filled_state_percent": {"Ag 4d": 63, "F 2p": 24, "Pd 4d": 9, "Ni 3d": 3, "the rest": 1}, "shares_of_the_lowest_empty_state_percent": {"Pd 4d": 59, "F 2p": 26, "Ni 3d": 5, "Ag 4d": 1, "the rest": 9}, "other_spins_edge_below_the_valence_band_top_eV": 0.0, "other_spins_edge_above_the_conduction_band_bottom_eV": 0.07, "top_and_bottom_have_opposite_spins": true}, "structure": {"cell": {"a": 5.947, "b": 6.511, "c": 7.319, "alpha": 85.77, "beta": 83.37, "gamma": 72.38}, "sites": [["Ag", "2i", 0.0125, 0.5504, 0.2374], ["Ag", "2i", 0.4332, 0.0872, 0.246], ["Ni", "1a", 0, 0, 0], ["Ni", "1h", 0.5, 0.5, 0.5], ["Pd", "1b", 0, 0, 0.5], ["Pd", "1e", 0.5, 0.5, 0], ["F", "2i", 0.1166, 0.2407, 0.0397], ["F", "2i", 0.1255, 0.0335, 0.7324], ["F", "2i", 0.2542, 0.3677, 0.4625], ["F", "2i", 0.309, 0.7963, 0.4224], ["F", "2i", 0.3364, 0.8114, 0.042], ["F", "2i", 0.3613, 0.5436, 0.7631]], "relaxed_in": "r²SCAN+U (U = 2.4 eV on Ni)", "starting_structure": "a calculated one from the Alexandria database"}, "ground_state": {"method": "r²SCAN+U", "program": "our DFT code", "energy_above_hull_meV_per_atom": 30, "magnetic_order": "ferromagnetic", "kind_of_order_is_decided_in_this_method": false}, "notes_on_the_results": {"notes": ["The remaining notes are on the crystal's structure and ground state.", "The magnetic order is undecided, since the lowest states are too close to rank with confidence."]}, "run_times": {"this_property": ["Our DFT code, r²SCAN+U single point with density of states (20 atoms, 80 k-points, 720-point k-mesh for the density of states, spin-polarised): 5.8 min on 16 vCPUs (AMD EPYC)."]}}